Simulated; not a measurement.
{"formula": "MnRh5Ir2", "space_group": "I4/mmm", "property": "magnetic moments under pressure", "method": {"name": "r²SCAN, from cells of slightly less and more volume with the shape and atoms relaxed, at 0 K", "program": "dft", "known_error": "In our tests of r²SCAN on three strongly magnetic metals, the net moment's fall with pressure was within 12% of the measured one in two of them, but three times too small in YFe₂, and in 29 crystals whose d ln m/d ln V was 1 or more, another meta-GGA found no magnetic order in half, and typically differed by a factor of two in the rest."}, "notes": ["The values leave out spin–orbit coupling.", "The remaining notes are on the crystal's structure and ground state.", "r²SCAN can give a metal moments that are too large, or that the real one lacks, and can choose the wrong order."], "values": {"log_moment_slope_with_log_volume": 0.88, "hydrostatic_bulk_modulus_GPa": 261}, "structure": {"cell": {"a": 3.804, "c": 15.339}, "sites": [["Mn", "2a", 0, 0, 0], ["Rh", "2b", 0, 0, 0.5], ["Rh", "8g", 0, 0.5, 0.1266], ["Ir", "4e", 0, 0, 0.2508]], "relaxed_in": "r²SCAN", "starting_structure": "a calculated one from the Alexandria database"}, "ground_state": {"method": "r²SCAN", "program": "dft", "energy_above_hull_meV_per_atom": 14, "magnetic_order": "ferromagnetic"}, "notes_on_the_results": {"notes": ["With 2% less and more volume (steps of 0.02 in ln V), and the shape and atoms relaxed, in the same magnetic order, the pressure changes by +5.50 and −4.95 GPa, which is a bulk modulus of 261 GPa. Each 1% of volume changes a by 0.32% and c by 0.37%.", "The integral of the spin density's size, which is 0.64 μB per atom, changes by −1.81% when squeezed and by +1.72% when stretched, so d ln m/d ln V is 0.88. The net moment changes by −0.055 and +0.054 μB per formula unit."]}, "run_times": {"this_property": ["r²SCAN relaxation in a fixed cell, 5 runs (8 atoms, 800 k-points, spin-polarised): from 13 s (1 step) to 38 s (3 steps) on 16 vCPUs (Intel Xeon), summing to 2.2 min."]}}